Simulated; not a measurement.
{"formula": "K2ZnGeS4", "space_group": "I-4", "property": "band gap", "method": {"name": "HSE06, without phonons or spin–orbit coupling, but for the values that name the coupling", "program": "dft", "known_error": "In our tests on 150 semiconductors to which it gave 1 to 4 eV, HSE06 missed the measured gap by 0.3 eV on average, and was up to about 1 eV too narrow in ionic ones."}, "structure": {"cell": {"a": 6.957, "c": 8.105}, "sites": [["K", "2a", 0, 0, 0], ["K", "2c", 0, 0.5, 0.25], ["Zn", "2b", 0, 0, 0.5], ["Ge", "2d", 0, 0.5, 0.75], ["S", "8g", 0.1519, 0.2677, 0.6134]], "relaxed_in": "r²SCAN+rVV10", "starting_structure": "a calculated one, made by putting other elements into a structure from the Materials Project or the Crystallography Open Database and relaxing it with the learned potential PET-OMat"}, "values": {"band_gap_eV": 3.63, "gap_type": "direct", "valence_top_at": "Γ", "conduction_bottom_at": "Γ", "least_direct_gap_eV": 3.63, "band_gap_with_spin_orbit_eV": 3.63}, "ground_state": {"method": "r²SCAN+rVV10", "program": "dft", "energy_above_hull_meV_per_atom": 23, "band_gap_eV": 2.98, "magnetic_order": "none"}, "notes_on_the_results": {"notes": ["Spin–orbit coupling doesn't change the gap in r²SCAN on this structure, and so is taken not to change HSE06's.", "The remaining notes are on the crystal's structure and ground state.", "The crystal's relaxation began in space group C2 with 8 atoms in the primitive cell, and ended within 0.03 Å of the higher symmetry of space group I-4."]}, "run_times": {"this_property": ["HSE06 single point with band energies (8 atoms, 60 k-points, bands at 5 k-points): 16 s on 16 vCPUs (Intel Xeon 6975P-C).", "r²SCAN single point, 2 runs (8 atoms): 11 s (60 k-points) and 22 s (192 k-points) on 4 vCPUs (Intel Xeon).", "r²SCAN single point with band energies, 2 runs (8 atoms, 60 k-points): 12 s (bands at 5 k-points) and 33 s (bands at 116 k-points) on 4 vCPUs (Intel Xeon).", "r²SCAN+SOC single point with band energies (8 atoms, 60 k-points, with a search for the band edges over many further k-points): 42 s on 16 vCPUs (AMD EPYC).", "Together these used 21 vCPU-minutes.", "Of these, the runs added for a study of the band edges with spin–orbit coupling (methods run: r²SCAN, r²SCAN+SOC) used 16 vCPU-minutes.", "A calculation may also rest on runs that weren't added for it."]}}